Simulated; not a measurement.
{"formula": "SrSeO4", "space_group": "P2_1/c", "property": "point defect", "of": {"defect": "F on O's site", "site": ["O", "4e", 0.3287, 0.6099, 0.0194]}, "method": {"name": "r²SCAN supercell at one k-point, searched from several starting structures in PBEsol, corrected for its size, and set against HSE06's band edges", "program": "VASP 6.6.1, with our DFT code for the band edges and the permittivity, and pydefect 0.10.1 for the correction", "known_error": "Twenty donors' levels were 0.15 eV from measured ones on average, but the seven deeper than 0.1 eV were 0.4 off and the worst 1.4, and localised holes were up to 0.8 eV too deep; formation energies were 0.5 eV off for Schottky and Frenkel pairs, nearly all in halides, and a like calculation of neutral oxygen vacancies was 0.8 eV off."}, "notes": ["The remaining notes are on the crystal's structure and ground state.", "The gap in r²SCAN is typically 20 to 30% too narrow, by our tests."], "caution": "Some of these results are doubtful; see the notes after them.", "values": {"host_band_gap_eV": 5.96, "stable_charges": [1, 0, -1], "transition_levels": [{"charges": "+1/0", "above_valence_band_eV": null, "below_conduction_band_eV": null}, {"charges": "0/-1", "above_valence_band_eV": 3.36, "below_conduction_band_eV": 2.61, "kind": "hole localised at the defect"}], "formation_energy_with_fermi_level_at_valence_band_top_eV": {"+1": -1.24, "0": 1.07, "-1": 4.42}, "formation_energy_with_fermi_level_in_mid_gap_eV": 1.07, "growth_for_these_energies": {"chemical_potentials_from_elements_at_0_K_eV": {"F": -2.87, "O": -0.88}, "in_equilibrium_with": ["solid SrSeO₃ from the Materials Project", "solid SrF₂ from the Materials Project", "solid SrSe₂O₅ from the Materials Project"]}, "unpaired_electrons": {"+1": 0, "0": 1, "-1": 0}}, "structure": {"cell": {"a": 6.871, "b": 7.355, "c": 8.665, "beta": 127.03}, "sites": [["Sr", "4e", 0.1787, 0.1567, 0.2795], ["Se", "4e", 0.3085, 0.665, 0.1935], ["O", "4e", 0.1165, 0.6621, 0.6148], ["O", "4e", 0.1913, 0.5047, 0.2469], ["O", "4e", 0.3287, 0.6099, 0.0194], ["O", "4e", 0.4108, 0.2152, 0.1241]], "relaxed_in": "r²SCAN", "starting_structure": "a measured one from the Crystallography Open Database"}, "ground_state": {"method": "r²SCAN", "program": "our DFT code", "energy_above_hull_meV_per_atom": 0, "magnetic_order": "none"}, "notes_on_the_results": {"notes": ["Charges from +1 to −1 were calculated, in a supercell of 72 atoms whose images lie 10.1 Å apart. There, at one mean-value k-point, away from Γ, VASP relaxed twelve defect structures with PBEsol, and then, with r²SCAN, the best at each charge that the defect held. A relaxation stops, often at its first step in the second functional, once it is predicted to gain under 4 meV more in the first or 8 meV in the second, and that gain is counted. One that runs out of steps may have up to 50 meV left. The size correction (after Kumagai and Oba) uses a static permittivity of 7.4 to 9.6 by axis. Of three sites it is on the one that is lowest at a charge of +1, by 0.03 and 0.18 eV in PBEsol. Its other charges were started only there, and on another site its levels may differ. Of the four sites that O has, only three were calculated.", "Aligned by the mean electrostatic potential, HSE06's valence-band top lies 0.84 eV below r²SCAN's, and its conduction-band bottom 0.48 eV above r²SCAN's, whose gap is 4.65 eV with the supercell's settings. Unless it is said below, a deep level stays put while those edges move, so its depth changes by that edge's shift.", "The level (+1/0) isn't settled, since if the localised hole comes out too deep, it comes out too near the valence band. The crossing (+1/−1) doesn't depend on that, and lies 2.83 eV above the valence-band top. At the level (0/−1) the hole is localised on and around one Se (one with 3 O neighbours). Its energy is taken from the orbital that it empties, in the distorted cell with that orbital filled, since r²SCAN would spread it out, and moves with the valence-band top from r²SCAN to HSE06. In our tests holes that spread this far over their neighbours came out 0.2 to 0.3 eV too deep in a cell of the usual size.", "At a charge of +1, it has 1 Se at 1.80 Å, where O had 1 Se at 1.65 Å. At a charge of −1, it has 2 Se at 2.47 to 2.59 Å, 3 Sr at 2.48 to 3.03 Å and 5 O at 2.54 to 2.93 Å, where O had 1 Se at 1.65 Å, 1 Sr at 2.58 Å and 2 O at 2.59 to 3.04 Å, and lies 0.7 Å off the site, and one O atom has moved 0.8 Å away from the defect's site. At a charge of 0 the defect has the localised hole. 31% of its orbital is on one Se, with 48% in all on three O and 15% on one F nearby. The Se's 3 bonds to O, of 1.71 to 1.74 Å, shorten by between 0.03 and 0.06 Å.", "By these energies the crystal can't form from O₂ at 1000 K and 1 bar (−1.10 eV for O), so the growth that needs the least of that gas is taken, whether or not it is the best.", "The following capture's numbers are only for information, and aren't settled, since the carrier is loosely trapped, and in GaN such a one's emission came out 0.8 eV too low. At a charge of 0 the defect can capture an electron from the conduction-band bottom, which frees 2.61 eV. The atoms then move, by 3.6 amu^½ Å in mass-weighted distance, and give 1.37 eV to phonons, so the emission peaks at 1.24 eV. Of that relaxation, 0.40 eV is the correction for the cell's size, mostly for the ions' polarisation beyond it. The motion and its forces are only those within the cell. By the forces that set off that motion, the phonons' mean energy is 64 meV, and so the Huang–Rhys factor is 21. That makes the band 0.70 eV wide at half its height in the cold, and 0.76 eV at 300 K. The two states' parabolas cross 0.28 eV up, which is the classical barrier to capture without light. Any error in HSE06's gap passes into these energies.", "By this method a hole also traps itself in the perfect crystal, by 1.01 eV, so no more than the rest of its depth binds it to the defect.", "These numbers aren't settled, and are only for information. Counted from the valence-band top, the runs put the level (+1/0) at 2.31 eV.", "With the Fermi level less than 1.24 eV above the valence-band top, or less than 1.54 eV below the conduction-band bottom, its energy is below zero, so it would form until it had pushed the Fermi level back.", "Only the nearest neighbours are listed, so longer bonds may be left out. HSE06 often makes so wide a gap too narrow, by a few tenths of an eV or, in the widest, by over 2 eV, so levels may lie further from one edge or both than is given, and one just inside the true gap may be missed. The edges' error also passes into the formation energies of charged states, and of those with a shallow or localised carrier."]}, "run_times": {"this_property": ["Our DFT code, r²SCAN single point (24 atoms, 36 k-points): 11 s on 4 vCPUs (AMD EPYC).", "Our DFT code, HSE06 single point with band energies (24 atoms, 20 k-points, bands at 1 k-point): 1.7 min on 16 vCPUs (Intel Xeon).", "Our DFT code, r²SCAN single point with band energies (24 atoms, 60 k-points, bands at 4 k-points): 24 s on 4 vCPUs (Intel Xeon Platinum 8488C).", "Our DFT code, r²SCAN DFPT Γ-point phonons, permittivity and Born charges with their ground state (24 atoms, 36 k-points, further k-points of its own for the field's response): 53 s on 16 vCPUs (AMD EPYC).", "pydefect, finite-size charge corrections, 16 runs: 3 to 5 s each on 4 vCPUs (AMD EPYC), summing to 61 s.", "Its runs, timed or not, include those on the perfect crystal, and any on an element, but not those behind its hull of competing phases."]}}